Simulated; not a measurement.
{"formula": "Ca2BeGe2O7", "space_group": "P-42_1m", "property": "spin–orbit splittings at the band edges", "method": {"name": "r²SCAN with spin–orbit coupling", "program": "dft", "known_error": "In our tests on 11 semiconductors with no atom heavier than tellurium, r²SCAN's split-off energies were typically 5% under the measured ones (in Carrier and Wei, arXiv:cond-mat/0403409), while its gaps are usually too narrow, and its spin splittings have had only one test against measurement (Sakano et al., arXiv:1205.3005)."}, "notes": ["The bands, and so the gap, were made self-consistent with spin–orbit coupling, with no atom moved.", "Coordinates of k are in the reciprocal axes of the conventional cell.", "The remaining notes are on the crystal's structure and ground state.", "The gap in r²SCAN is typically 20 to 30% too narrow, by our tests."], "structure": {"cell": {"a": 7.56, "c": 5.15}, "sites": [["Ca", "4e", 0.163, 0.663, 0.4832], ["Be", "2a", 0, 0, 0], ["Ge", "4e", 0.3481, 0.8481, 0.0294], ["O", "2c", 0, 0.5, 0.8199], ["O", "4e", 0.3605, 0.8605, 0.6953], ["O", "8f", 0.0913, 0.1516, 0.8152]], "relaxed_in": "r²SCAN", "starting_structure": "a guess, made by putting other elements into another crystal's structure, and relaxing or resizing it with learned potentials"}, "values": {"r²SCAN_gap_without_the_coupling_eV": 4.49, "r²SCAN_gap_with_the_coupling_eV": 4.49, "valence_top_at": "near k = (0.29, 0.29, 0.5)", "conduction_bottom_at": "Γ", "valence_spin_splitting_meV": 1, "conduction_spin_splitting_meV": 0, "conduction_spin_splitting_coefficient_α_eV_Å": "under 0.05"}, "ground_state": {"method": "r²SCAN", "program": "dft", "energy_above_hull_meV_per_atom": 0, "magnetic_order": "none"}, "notes_on_the_results": {"notes": ["Without the coupling, neither edge is a threefold level that lies clear of the other bands, so no split-off energy is given.", "Spins at the valence edge: the band's two branches lie 1.0 meV apart. The edge is a valley away from the k-points at which time reversal makes them meet, so it has no linear coefficient.", "Spins at the conduction edge: the band's two branches lie within 1 meV of each other. Near Γ they have no splitting that is linear in k, or one with a coefficient under 0.05 eV Å."]}, "run_times": {"this_property": ["r²SCAN+SOC single point with band energies (24 atoms, 45 k-points, with a search for the band edges over many further k-points): 84 s on 16 vCPUs (Intel Xeon)."]}}